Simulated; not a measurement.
{"formula": "Sr5Sn2Sb6", "space_group": "Pbam", "property": "Mössbauer parameters", "of": {"nucleus": "121Sb"}, "method": {"name": "r²SCAN+rVV10", "program": "dft", "known_error": "In our tests its isomer shifts missed 16 measured ones by 0.5 mm/s on average, and its quadrupole couplings missed 83 measured ones of various elements, three of them Sb's, by 10% in the median."}, "notes": ["The parameters are for atoms at rest. Velocities are for the γ ray of 37.13 keV. The coupling is eQVzz, for the ground level's tabulated quadrupole moment Q of −543 mb (Stone, IAEA, INDC(NDS)-0833, 2021). A site's number counts its element's sites in the structure's order.", "The isomer shift is against InSb, from the density at the nucleus by a straight line that is fitted to the measured shifts of 16 sites. In our tests that line put InSb itself at +0.47 mm/s, and not at zero. How well it ranks similar crystals hasn't been tested.", "Spin–orbit coupling is left out, which can move the gradients at and beside Sn and Sb. In our tests it moved some heavy elements' by next to nothing, and Bi's in Bi₂Se₃ by over half.", "The remaining notes are on the crystal's structure and ground state.", "The ground state's band edges weren't searched for again with spin–orbit coupling, so its gap with that may be too wide. The ground state's two gaps alone don't show whether spin–orbit coupling has inverted the bands."], "caution": "The crystal's structure or ground state is in some doubt; see the notes after the results.", "structure": {"cell": {"a": 13.239, "b": 14.817, "c": 4.546}, "sites": [["Sr", "2a", 0, 0, 0], ["Sr", "4g", 0.1261, 0.2441, 0], ["Sr", "4g", 0.1335, 0.5657, 0], ["Sn", "4h", 0.2122, 0.8924, 0.5], ["Sb", "4g", 0.1254, 0.7992, 0], ["Sb", "4h", 0.0733, 0.4002, 0.5], ["Sb", "4h", 0.1689, 0.0802, 0.5]], "relaxed_in": "r²SCAN+rVV10", "starting_structure": "a guess, made by putting other elements into another crystal's structure, and relaxing or resizing it with learned potentials"}, "values": {"sites": {"Sb1": {"isomer_shift_mm_per_s": -0.23, "quadrupole_coupling_mm_per_s": 17.18, "Vzz_1e21_V_per_m2": -39.2, "asymmetry": 0.57, "Vzz_axis": "at 89° to its shortest bond (to Sn)"}, "Sb2": {"isomer_shift_mm_per_s": -0.02, "quadrupole_coupling_mm_per_s": -17.37, "Vzz_1e21_V_per_m2": 39.6, "asymmetry": 0.2, "Vzz_axis": "towards a neighbouring Sn"}, "Sb3": {"isomer_shift_mm_per_s": 0.78, "quadrupole_coupling_mm_per_s": -16.0, "Vzz_1e21_V_per_m2": 36.5, "asymmetry": 0.1, "Vzz_axis": "towards a neighbouring Sn"}}, "mean_isomer_shift_mm_per_s": 0.17}, "ground_state": {"method": "r²SCAN+rVV10", "program": "dft", "energy_above_hull_meV_per_atom": 0, "magnetic_order": "none"}, "notes_on_the_results": {"notes": ["By Löwdin's projections, Sb1's valence shell holds 1.57 s and 3.63 p electrons, of which the p orbital along the axis of Vzz holds 1.50 electrons, and the two across it 1.07 each on average; Sb2's valence shell holds 1.55 s and 3.79 p electrons, of which the p orbital along the axis of Vzz holds 0.98 electrons, and the two across it 1.41 each on average; Sb3's valence shell holds 1.51 s and 3.88 p electrons, of which the p orbital along the axis of Vzz holds 1.02 electrons, and the two across it 1.43 each on average. These counts move charge from anions to cations, so they compare only between sites with like neighbours, and to about 0.03 electron. In our tests such counts followed large changes of a gradient, but not always those of about 10%. In a few test crystals an s electron was worth about −19 mm/s of shift, and a p electron +1.", "The remaining notes are on the crystal's structure and ground state.", "In r²SCAN+rVV10, a gap as narrow as this crystal's is often half the real one, or less."]}, "run_times": {"this_property": ["r²SCAN+rVV10 single point with electric field gradients (26 atoms, 60 k-points): 33 s on 16 vCPUs (Intel Xeon).", "r²SCAN+rVV10 single point (26 atoms, 60 k-points): 54 s on 16 vCPUs (Intel Xeon).", "Together these used 23 vCPU-minutes."]}}